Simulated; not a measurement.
{"formula": "C8H20Cl3NPd", "space_group": "C2/m", "property": "band gap", "method": {"name": "HSE06, without phonons or spin–orbit coupling, but for the values that name the coupling", "program": "dft", "known_error": ""}, "notes": ["If this gap lies between the filled and the empty d levels of Pd, excitations within that shell can absorb light far below it.", "Coordinates of k are in the reciprocal axes of the conventional cell."], "structure": {"cell": {"a": 14.985, "b": 12.067, "c": 8.554, "beta": 121.55}, "sites": [["N", "4i", 0.247, 0, 0.3004], ["H", "4i", 0.1312, 0, 0.8302], ["H", "4i", 0.1993, 0, 0.6552], ["H", "8j", 0.1148, 0.0731, 0.0774], ["H", "8j", 0.1277, 0.4048, 0.5006], ["H", "8j", 0.1367, 0.0727, 0.3483], ["H", "8j", 0.1367, 0.4119, 0.7135], ["H", "8j", 0.1759, 0.2256, 0.6454], ["H", "8j", 0.1974, 0.4268, 0.3375], ["H", "8j", 0.217, 0.2226, 0.1484], ["H", "8j", 0.2117, 0.2245, 0.3496], ["H", "8j", 0.2532, 0.4264, 0.0199], ["Pd", "4g", 0, 0.3587, 0], ["C", "4i", 0.1626, 0, 0.0988], ["C", "4i", 0.1874, 0, 0.3992], ["C", "4i", 0.2012, 0, 0.9676], ["C", "4i", 0.2532, 0, 0.6059], ["C", "8j", 0.182, 0.3997, 0.6484], ["C", "8j", 0.2369, 0.289, 0.7032], ["Cl", "4i", 0.4781, 0, 0.1626], ["Cl", "8j", 0.0158, 0.2306, 0.8181]], "relaxed_in": "r²SCAN+rVV10", "starting_structure": "a measured one from the Crystallography Open Database"}, "values": {"band_gap_eV": 3.35, "gap_type": "indirect", "valence_top_at": "zone-boundary point k = (0.5, 0.5, 0)", "conduction_bottom_at": "zone-boundary point k = (1, 0, −0.5)", "least_direct_gap_eV": 3.38, "least_direct_gap_at": "zone-boundary point k = (1, 0, −0.5)", "band_gap_with_spin_orbit_eV": 3.32}, "ground_state": {"method": "r²SCAN+rVV10", "program": "dft", "energy_above_hull_meV_per_atom": 72, "band_gap_eV": 1.93, "magnetic_order": "none"}, "notes_on_the_results": {"notes": ["The gap with spin–orbit coupling is HSE06's, less the 0.03 eV that the coupling takes from the gap in r²SCAN on this structure.", "The remaining notes are on the crystal's structure and ground state.", "Its volume ends 5% smaller than in the measured structure from which it began. The calculation leaves out thermal and zero-point expansion."]}, "run_times": {"this_property": ["HSE06 single point with band energies (66 atoms, 18 k-points, bands at 5 k-points): 43 s on 32 vCPUs (Intel Xeon).", "r²SCAN single point, 2 runs (66 atoms): 11 s (18 k-points) and 26 s (75 k-points) on 16 vCPUs (Intel Xeon).", "r²SCAN single point with band energies, 2 runs (66 atoms, 18 k-points): 35 s (bands at 50 k-points) and 45 s (bands at 70 k-points) on 16 vCPUs (Intel Xeon).", "r²SCAN+SOC single point with band energies (66 atoms, 18 k-points, with a search for the band edges over many further k-points): 35 s on 16 vCPUs (Intel Xeon).", "Together these used 63 vCPU-minutes.", "Of these, the runs added for a study of the band edges with spin–orbit coupling (methods run: r²SCAN, r²SCAN+SOC) used 41 vCPU-minutes.", "A calculation may also rest on runs that weren't added for it."]}}